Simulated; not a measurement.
{"formula": "C5H8Cl3MnNO", "space_group": "P2_1/c", "property": "orbital make-up of the electronic states", "method": {"name": "r²SCAN+rVV10, with Löwdin's projections of the states", "program": "our DFT code", "known_error": "In our tests on 61 crystals, our DFT code and VASP agreed within 0.05 eV on a centre and 1 point on a share nine times in ten, but another choice of orbitals often changes a share by 10 to 60% of itself, and typically moves a centre by 0.1 eV, or by 0.3 for an early metal's d and 0.7 for a metal's p."}, "notes": ["Our DFT code projects the states on free atoms' orbitals, made orthogonal by Löwdin's method, and our own script averages over energy, so counts and shares are approximate.", "A shell's centre is the mean energy of the middle 80% of its filled states, over all its element's atoms, and its marks are the means around their 10% and 90% points. Its count includes its share of the bonds, so a formally empty shell has one too.", "Energies are from the valence-band top, and states are counted down to −12 eV. A shell may have gaps between its marks, so its centre is a mean and needn't be a level. Weight in a distant band can pull a mark far out, and the centre too.", "The shares of the highest filled and the lowest empty state are means over any states that are degenerate with them. Those within 0.3 eV can differ, since a flatter band nearby can outweigh that state.", "The rest of the states lies in shells that aren't named, such as most elements' outer s, or in no orbital, as between the atoms. Most metals' empty p shells aren't projected on, so their neighbours' counts and shares take in part of that weight.", "The remaining notes are on the crystal's structure and ground state.", "Without a U, the gap in r²SCAN+rVV10 of a compound with moments on an open d shell can be several times too narrow.", "r²SCAN+rVV10 can choose the wrong magnetic order, or give one to a crystal that really has none."], "caution": "Some of these results are doubtful; see the notes after them.", "values": {"filled_shells": {"N 2p": {"electrons_per_atom": 2.8, "centre_eV": -7.33, "lower_mark_eV": -10.6, "upper_mark_eV": -3.7}, "H 1s": {"electrons_per_atom": 0.5, "centre_eV": -7.23, "lower_mark_eV": -9.9, "upper_mark_eV": -5.0}, "Mn 3d": {"electrons_per_atom": 5.2, "centre_eV": -1.95, "lower_mark_eV": -3.9, "upper_mark_eV": -0.2}, "C 2p": {"electrons_per_atom": 2.6, "centre_eV": -5.99, "lower_mark_eV": -9.0, "upper_mark_eV": -3.0}, "O 2p": {"electrons_per_atom": 5.0, "centre_eV": -5.74, "lower_mark_eV": -9.0, "upper_mark_eV": -2.8}, "Cl 3p": {"electrons_per_atom": 5.7, "centre_eV": -2.74, "lower_mark_eV": -4.1, "upper_mark_eV": -1.5}}, "shares_within_0.3_eV_of_the_valence_band_top_percent": {"Mn 3d": 54, "Cl 3p": 38, "O 2p": 4, "the rest": 2}, "shares_within_0.3_eV_of_the_conduction_band_bottom_percent": {"C 2p": 74, "N 2p": 22, "Cl 3p": 1, "the rest": 4}, "shares_of_the_highest_filled_state_percent": {"Mn 3d": 50, "Cl 3p": 47, "O 2p": 1, "the rest": 2}, "shares_of_the_lowest_empty_state_percent": {"C 2p": 77, "N 2p": 18, "Cl 3p": 1, "the rest": 4}}, "structure": {"cell": {"a": 11.283, "b": 7.145, "c": 14.076, "beta": 126.12}, "sites": [["N", "4e", 0.1485, 0.1325, 0.2549], ["H", "4e", -0.0012, 0.6314, 0.426], ["H", "4e", 0.0896, 0.1333, 0.4593], ["H", "4e", 0.1706, 0.636, 0.2222], ["H", "4e", 0.2165, 0.636, 0.4195], ["H", "4e", 0.233, 0.1303, 0.2464], ["H", "4e", 0.2934, 0.1311, 0.4366], ["H", "4e", 0.4244, 0.0001, 0.8702], ["H", "4e", 0.4835, 0.1955, 0.9306], ["Mn", "4e", 0.4998, 0.6609, 0.7602], ["C", "4e", 0.0113, 0.1325, 0.1553], ["C", "4e", 0.0641, 0.1338, 0.3723], ["C", "4e", 0.0795, 0.6342, 0.2288], ["C", "4e", 0.1064, 0.6338, 0.3389], ["C", "4e", 0.1787, 0.133, 0.3624], ["O", "4e", 0.4262, 0.1332, 0.8539], ["Cl", "4e", 0.3032, 0.0872, 0.1304], ["Cl", "4e", 0.3207, 0.5962, 0.1229], ["Cl", "4e", 0.4274, 0.6968, 0.8946]], "relaxed_in": "r²SCAN+rVV10", "starting_structure": "a measured one from the Crystallography Open Database"}, "ground_state": {"method": "r²SCAN+rVV10", "program": "our DFT code", "energy_above_hull_meV_per_atom": 130, "magnetic_order": "antiferromagnetic"}, "notes_on_the_results": {"notes": ["What a shell has below the lowest energy that is counted, as in the 2s bands of N, O and F, is left out, so its count can be short. That limit may run through a band here, so the marks and centres of N 2p may depend on it."]}, "run_times": {"this_property": ["Our DFT code, r²SCAN+rVV10 single point with density of states (76 atoms, 36 k-points, 200-point k-mesh for the density of states, spin-polarised): 8.9 min on 16 vCPUs (AMD EPYC)."]}}